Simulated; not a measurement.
{"formula": "AgIr2F11", "space_group": "I4/mcm", "property": "Bader charges", "method": {"name": "r²SCAN, with Bader's analysis of the density", "program": "our DFT code", "known_error": "In our tests on over 100 crystals, our DFT code's and VASP's mean charges of an element differed by 0.01 e in the median, and by about 0.3 e at most, in perchlorates, where our DFT code's match a calculation with all the electrons."}, "notes": ["Sites are numbered by element in the order of the structure's list, and are given only where an element's atoms differ by 0.05 e or more.", "A Bader charge is not an oxidation state: in a salt it's usually smaller, and in an alloy it also counts how the atoms share the space.", "Our own script averages the atoms' charges, and gives any maximum of the density on a bond between two like atoms of a non-metal or metalloid to those atoms.", "The values leave out spin–orbit coupling.", "The remaining notes are on the crystal's structure and ground state.", "The ground state's band edges weren't searched for again with spin–orbit coupling, so its gap with that may be too wide. The ground state's two gaps alone don't show whether spin–orbit coupling has inverted the bands.", "With spin–orbit coupling a gap in r²SCAN is usually too narrow, unless the bands are inverted, so it needn't be nearer the real one than the gap without.", "The magnetic orders were compared without spin–orbit coupling, which is strong on Ir, and can change which is lowest.", "r²SCAN can choose the wrong magnetic order, or give one to a crystal that really has none."], "caution": "The crystal's structure or ground state is in some doubt; see the notes after the results.", "structure": {"cell": {"a": 9.002, "c": 10.402}, "sites": [["Ag", "4a", 0, 0, 0.25], ["Ir", "8h", 0.1566, 0.6566, 0], ["F", "4d", 0, 0.5, 0], ["F", "8h", 0.3015, 0.8015, 0], ["F", "32m", 0.0544, 0.237, 0.3716]], "relaxed_in": "r²SCAN", "starting_structure": "a calculated one from the Alexandria database"}, "values": {"mean_charges_e": {"Ag": 0.97, "Ir": 2.5, "F": -0.54}, "charges_of_unlike_sites_e": {"F1": -0.58, "F2": -0.49, "F3": -0.55}, "mean_basin_volumes_Å3": {"Ag": 18.9, "Ir": 11.0, "F": 14.1}}, "ground_state": {"method": "r²SCAN", "program": "our DFT code", "energy_above_hull_meV_per_atom": 26, "magnetic_order": "antiferromagnetic"}, "notes_on_the_results": {"notes": ["The basins leave out 7% of the cell, where the density is under 0.001 electrons per bohr³.", "The remaining notes are on the crystal's structure and ground state.", "Without a U, the gap in r²SCAN of a compound with moments on an open d shell can be several times too narrow."]}, "run_times": {"this_property": ["Our DFT code, r²SCAN single point with Bader charges (56 atoms, 48 k-points, spin-polarised): 45 s on 16 vCPUs (AMD EPYC)."]}}